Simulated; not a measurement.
{"formula": "Pr3Pd6Sb5", "space_group": "Pmmn", "property": "Bader charges", "method": {"name": "r²SCAN, with Bader's analysis of the density", "program": "our DFT code", "known_error": "In our tests on ten compounds of lanthanides with 4f in the core, our DFT code's charge on the lanthanide was 0.03 to 0.08 e higher than VASP's, and no other element's differed by more."}, "notes": ["Sites are numbered by element in the order of the structure's list, and are given only where an element's atoms differ by 0.05 e or more.", "A Bader charge is not an oxidation state: in a salt it's usually smaller, and in an alloy it also counts how the atoms share the space.", "Our own script averages the atoms' charges, and gives any maximum of the density on a bond between two like atoms of a non-metal or metalloid to those atoms.", "Electrons between the atoms, as in an electride, count as an atom's unless the density has a maximum there.", "The values leave out spin–orbit coupling.", "The remaining notes are on the crystal's structure and ground state.", "Pr is calculated as trivalent, with its 4f electrons held in the core, so their moment and levels are left out. Its PAW file is pslibrary's, regenerated with an added f projector that was set by agreement with VASP.", "The ground state's values with spin–orbit coupling are our DFT code's without it, plus the changes that VASP finds in r²SCAN, since our DFT code can't add it with our PAW files that hold 4f electrons in the core."], "values": {"mean_charges_e": {"Pr": 1.6, "Pd": -0.6, "Sb": -0.23}, "charges_of_unlike_sites_e": {"Pd1": -0.57, "Pd2": -0.5, "Pd3": -0.61, "Pd4": -0.66, "Sb1": -0.31, "Sb2": -0.18, "Sb3": -0.25}, "mean_basin_volumes_Å3": {"Pr": 21.1, "Pd": 20.3, "Sb": 24.7}}, "structure": {"origin_choice": 2, "cell": {"a": 4.463, "b": 13.489, "c": 10.262}, "sites": [["Pr", "2a", 0.25, 0.25, 0.2434], ["Pr", "4e", 0.25, 0.5774, 0.2468], ["Pd", "2b", 0.25, 0.75, 0.0117], ["Pd", "2b", 0.25, 0.75, 0.4802], ["Pd", "4e", 0.25, 0.0867, 0.9943], ["Pd", "4e", 0.25, 0.5681, 0.6064], ["Sb", "2a", 0.25, 0.25, 0.8402], ["Sb", "4e", 0.25, 0.1225, 0.5207], ["Sb", "4e", 0.25, 0.586, 0.8614]], "relaxed_in": "r²SCAN", "starting_structure": "a calculated one from the Materials Project"}, "ground_state": {"method": "r²SCAN", "program": "our DFT code", "energy_above_hull_meV_per_atom": 0, "magnetic_order_without_4f_moments": "none"}, "run_times": {"this_property": ["Our DFT code, r²SCAN single point with Bader charges (28 atoms, 144 k-points): 40 s on 16 vCPUs (AMD EPYC)."]}}